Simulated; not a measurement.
{"formula": "InSe", "space_group": "P6_3/mmc", "property": "point defect", "of": {"defect": "Sb on Se's site"}, "method": {"name": "HSE06 supercell at one k-point, with the atoms held where r²SCAN+rVV10 left them after a search in PBEsol, and corrected for its size", "program": "VASP 6.6.1, with our DFT code for the band gap and the permittivities, and pydefect 0.10.1 for the correction", "known_error": "Only two deep acceptors' levels were checked, which were 0.06 and 0.13 eV deeper than measured."}, "notes": ["Charges from +1 to −1 were calculated, in a supercell of 56 atoms whose images lie 10.6 Å apart. There, at one mean-value k-point, away from Γ, VASP relaxed seven defect structures with PBEsol, and then, with r²SCAN+rVV10, the best at each charge that the defect held. A relaxation stops, often at its first step in the second functional, once it is predicted to gain under 4 meV more in the first or 8 meV in the second, and that gain is counted. One that runs out of steps may have up to 50 meV left. The size correction (after Kumagai and Oba) uses a static permittivity of 7.4 to 10.5 by axis.", "Only the nearest neighbours are listed, so longer bonds may be left out."], "caution": "The crystal's structure or ground state is in some doubt; see the notes after the results.", "values": {"host_band_gap_eV": 1.2, "stable_charges": [0, -1], "transition_levels": [{"charges": "0/-1", "above_valence_band_eV": 0.36, "below_conduction_band_eV": 0.84}]}, "structure": {"cell": {"a": 4.017, "c": 16.931}, "sites": [["In", "4f", "1/3", "2/3", 0.1677], ["Se", "4f", "1/3", "2/3", 0.5928]], "relaxed_in": "r²SCAN+rVV10", "starting_structure": "a calculated one from the Materials Project"}, "ground_state": {"method": "r²SCAN+rVV10", "program": "our DFT code", "energy_above_hull_meV_per_atom": 0, "magnetic_order": "none"}, "notes_on_the_results": {"notes": ["VASP then ran HSE06 on three of the defect's structures and on the perfect cell, with the atoms held. Those are the states that were stable in r²SCAN or might become so, and the hybrid hasn't tested any other charge. The valence-band top is the perfect cell's highest level, moved by r²SCAN's step from its k-point to the true top, and the gap of 1.2 eV is HSE06's by our DFT code.", "As the Fermi level rises through the gap, the defect's charge goes from 0 to −1. (0/−1) lies 0.36 eV above the valence-band top and 0.84 eV below the conduction-band bottom. No positive state was found to be stable in the gap (though the crossing (+1/0) lies only 0.20 eV inside the valence band).", "Counting from the valence-band top, the study from r²SCAN+rVV10's energies, in the same gap, has (0/−1) at 0.34 eV.", "At a charge of −1, it has 3 In at 2.76 Å, where Se had 3 In at 2.64 Å, and lies 0.3 Å off the site. At a charge of 0, with one unpaired electron and 44% of the atoms' spin on one Sb, it has 3 In at 2.76 Å, where Se had 3 In at 2.64 Å.", "The remaining notes are on the crystal's structure and ground state.", "At its size, the gap in r²SCAN+rVV10 is typically 20 to 40% too narrow, by our tests, and can be under half the real one."]}, "run_times": {"this_property": ["Our DFT code, r²SCAN single point, 2 runs (8 atoms): 5 s (72 k-points) and 9 s (243 k-points) on 4 vCPUs (Intel Xeon 6975P-C).", "Our DFT code, r²SCAN single point with band energies, 3 runs (8 atoms): from 6 s (98 k-points, bands at 4 k-points) to 9 s (128 k-points, bands at 78 k-points) on 4 vCPUs, summing to 23 s.", "Our DFT code, HSE06 single point (8 atoms, 98 k-points): 26 s on 16 vCPUs (AMD EPYC).", "Our DFT code, r²SCAN DFPT Γ-point phonons, permittivity and Born charges with their ground state (8 atoms, 128 k-points, 128-point k-mesh for the density and further k-points of its own for the field's response): 24 s on 16 vCPUs (AMD EPYC).", "pydefect, finite-size charge corrections, 8 runs: 2 to 3 s each on 4 vCPUs (AMD EPYC), summing to 19 s.", "Its runs, timed or not, include those on the perfect crystal, and the semilocal search for the defect's structures."]}}